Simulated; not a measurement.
{"formula": "MnSbSe4", "space_group": "C2/m", "property": "one free layer's structure and bands, and the energy to peel it off the crystal", "method": {"name": "r²SCAN+rVV10", "program": "dft", "known_error": "Layers with moments or a Hubbard U are all but untested against measurement, and in our tests of r²SCAN+rVV10 on others its exfoliation energies lay within the wide scatter of measurements for three crystals and 35% under the one measurement for a fourth, and of gapless layers only graphene has been compared, whose work function it put 0.3 eV too low."}, "notes": ["The layer's values leave out spin–orbit coupling.", "The free layer keeps the order of spins that it has within the crystal, though the crystal as a whole is antiferromagnetic, and no other was tried.", "r²SCAN can give a metal moments that the real one lacks, so the layer's may be false, and so may the bands that it has with them.", "The shortest contact between the crystal's layers is Se–Se.", "The layer was relaxed with about 14 Å of vacuum between its images, keeping its symmetry, and wasn't tested for distortions or unstable vibrations. Its cell is converged to about 0.3% by its stress, with any steps made between relaxations in fixed cells.", "The space group and the ground state are the bulk crystal's, as are the sizes of the errors in the later notes, though their warnings about the method hold for the layer too.", "The remaining notes are on the crystal's structure and ground state.", "Without a U, r²SCAN+rVV10 can turn an insulating sulfide or selenide with moments into a metal, as r²SCAN did GaV₄S₈ in our tests, though most such metals had no gap in HSE06 either.", "r²SCAN+rVV10 can give a metal moments that are too large, or that the real one lacks, and can choose the wrong order."], "caution": "The crystal's structure or ground state is in some doubt; see the notes after the results.", "values": {"exfoliation_energy_meV_per_Å2": 20.0, "exfoliation_energy_meV_per_atom": 80, "layer_band_gap_eV": 0.0, "layer_states_at_fermi_level_per_eV_per_atom": 0.44, "layer_work_function_eV": 5.31, "layer_magnetic_order": "ferromagnetic", "layer_net_moment_μB_per_formula_unit": 2.72, "layer_thickness_between_outermost_nuclei_Å": 3.08, "layer_strain_when_freed_percent": {"least": -1.2, "greatest": -0.2}, "layer_spacing_in_the_crystal_Å": 5.95, "shortest_contact_between_layers_Å": 3.64}, "structure": {"free_layer": {"layer_group_in_its_standard_setting": "p2/m11", "cell": {"a": 3.694, "b": 6.442, "gamma": 90.0}, "columns": ["element", "x", "y", "height_Å", "moment_within_its_sphere_μB"], "atoms": [["Mn", 0.0, 0.0, 0.0, 3.21], ["Sb", 0.5, 0.5, 0.0, -0.02], ["Se", 0.0, 0.6985, -1.539, -0.1], ["Se", 0.5, 0.1452, -1.447, -0.13], ["Se", 0.5, 0.8548, 1.447, -0.13], ["Se", 0.0, 0.3015, 1.539, -0.1]], "relaxed_in": "r²SCAN+rVV10"}, "bulk_crystal": {"cell": {"a": 12.089, "b": 3.7, "c": 6.517, "beta": 99.99}, "sites": [["Mn", "2a", 0, 0, 0], ["Sb", "2d", 0, 0.5, 0.5], ["Se", "4i", 0.129, 0, 0.3413], ["Se", "4i", 0.3804, 0, 0.1043]], "relaxed_in": "r²SCAN+rVV10", "starting_structure": "a calculated one from the Alexandria database"}}, "ground_state": {"method": "r²SCAN+rVV10", "program": "dft", "energy_above_hull_meV_per_atom": 39, "magnetic_order": "antiferromagnetic", "kind_of_order_is_decided_in_this_method": false}, "notes_on_the_results": {"notes": ["The remaining notes are on the crystal's structure and ground state.", "The magnetic order is undecided, since the lowest states are too close to rank with confidence."]}, "run_times": {"this_property": ["r²SCAN+rVV10 single point, 10 runs (spin-polarised): from 12 s (6 atoms, 135 k-points, cell with vacuum) to 3.8 min (12 atoms, 810 k-points) on 16 vCPUs (AMD EPYC), summing to 20 min.", "r²SCAN+rVV10 relaxation in a fixed cell, 4 runs (6 atoms, 135 k-points, spin-polarised, cell with vacuum): from 16 s (4 steps) to 18 s (5 steps) on 16 vCPUs (AMD EPYC), summing to 68 s.", "r²SCAN+rVV10 single point with band energies (6 atoms, 135 k-points, bands at 176 k-points, spin-polarised, cell with vacuum): 26 s on 16 vCPUs (AMD EPYC).", "Together these used 5.6 vCPU-hours."]}}